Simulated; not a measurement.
{"formula": "TiTa6W5", "space_group": "Immm", "property": "orbital make-up of the electronic states", "method": {"name": "r²SCAN, with Löwdin's projections of the states", "program": "our DFT code", "known_error": "In our tests on 61 crystals, our DFT code and VASP agreed within 0.05 eV on a centre and 1 point on a share nine times in ten, but another choice of orbitals often changes a share by 10 to 60% of itself, and typically moves a centre by 0.1 eV, or by 0.3 for an early metal's d and 0.7 for a metal's p."}, "notes": ["Our DFT code projects the states on free atoms' orbitals, made orthogonal by Löwdin's method, and our own script averages over energy, so counts and shares are approximate.", "A shell's centre is the mean energy of the middle 80% of its filled states, over all its element's atoms, and its marks are the means around their 10% and 90% points. Its count includes its share of the bonds, so a formally empty shell has one too.", "Energies are from the Fermi level, and states are counted down to −17 eV. A shell may have gaps between its marks, so its centre is a mean and needn't be a level. Weight in a distant band can pull a mark far out, and the centre too.", "Densities of states are of both spins, and are converged to about 5%, except beside narrow peaks and in dips. Those at the Fermi level are averaged over about 0.1 eV, so beside a steep edge they take in its tail.", "The rest of the states lies in shells that aren't named, such as most elements' outer s, or in no orbital, as between the atoms. Most metals' empty p shells aren't projected on, so their neighbours' counts and shares take in part of that weight.", "These states are calculated without spin–orbit coupling, which would split Ta 5d and W 5d."], "structure": {"cell": {"a": 4.56, "b": 6.47, "c": 13.746}, "sites": [["Ti", "2a", 0, 0, 0], ["Ta", "4h", 0, 0.2452, 0.5], ["Ta", "8l", 0, 0.2526, 0.1684], ["W", "2d", 0.5, 0, 0.5], ["W", "4i", 0, 0, 0.3324], ["W", "4j", 0.5, 0, 0.1627]], "relaxed_in": "r²SCAN", "starting_structure": "a calculated one from the Alexandria database"}, "values": {"filled_shells": {"Ti 3d": {"electrons_per_atom": 2.8, "centre_eV": -1.43, "lower_mark_eV": -3.7, "upper_mark_eV": -0.2}, "Ta 5d": {"electrons_per_atom": 4.0, "centre_eV": -2.08, "lower_mark_eV": -4.2, "upper_mark_eV": -0.5}, "W 5d": {"electrons_per_atom": 5.0, "centre_eV": -2.03, "lower_mark_eV": -4.1, "upper_mark_eV": -0.5}}, "states_at_the_fermi_level_per_eV_per_atom": 0.8, "mean_states_per_eV_per_atom_in_ranges_from_the_fermi_level": {"−1.5 to 0 eV": 1.25, "−0.3 to 0 eV": 0.89, "0 to 0.3 eV": 0.77, "0 to 1.5 eV": 0.48}, "shares_at_the_fermi_level_percent": {"Ta 5d": 37, "W 5d": 30, "Ti 3d": 17, "the rest": 16}, "states_at_the_fermi_level_per_eV_per_atom_of_its_element": {"Ti 3d": 1.68, "Ta 5d": 0.59, "W 5d": 0.58}}, "ground_state": {"method": "r²SCAN", "program": "our DFT code", "energy_above_hull_meV_per_atom": 13, "magnetic_order": "none"}, "notes_on_the_results": {"notes": ["Within 1.5 eV of the Fermi level the density of states, per eV and atom and averaged over about 0.1 eV, is highest (1.55) at −0.85 eV. It stays above half of that from −2.28 to +0.13 eV, which reaches beyond those 1.5 eV. Within 1.5 eV of the Fermi level it is lowest (0.32) at +0.85 eV."]}, "run_times": {"this_property": ["Our DFT code, r²SCAN single point with density of states (12 atoms, 8×8×8 k-mesh, 15×15×15 k-mesh for the density of states): 50 s on 16 vCPUs (AMD EPYC)."]}}